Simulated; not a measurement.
{"formula": "Ca2NiGa", "space_group": "R3m", "property": "optical response and colour of a metal", "method": {"name": "r²SCAN+rVV10", "program": "dft", "known_error": "In our tests on 21 metals, its reflectance near 633 nm missed the measured one by 4 percentage points in the median, but by 19 to 28 in copper, TiN and AuAl₂, and in an earlier test by 38 in VN."}, "notes": ["The spectrum is that of independent particles, without local fields or spin–orbit coupling. The free electrons' damping isn't calculated, but taken as 0.1 eV. The transitions between bands are smeared by 0.1 eV, and their lifetimes, which would smooth peaks and dips, are left out.", "A reflectance is a flat surface's at normal incidence, and the colour is that of its mirror reflection in daylight. They and ε are means over polarisations. The film is free-standing and has that mean ε, and the sunlight is AM1.5G. The sphere is far smaller than the wavelength, and a value for a range is a mean over photon energy.", "Local fields would change ε most for light polarised perpendicular to its layers.", "The lowest plasmon is taken as the first energy at which ε₁ rises through zero with an ε₂ under 2, or under 5 if that zero is sharp. The strongest peak of energy loss can lie far higher."], "structure": {"cell": {"a": 4.124, "c": 21.864}, "sites": [["Ca", "3a", 0, 0, 0], ["Ca", "3a", 0, 0, 0.1738], ["Ni", "3a", 0, 0, 0.42], ["Ga", "3a", 0, 0, 0.7536]], "relaxed_in": "r²SCAN+rVV10", "starting_structure": "a calculated one from the Alexandria database"}, "values": {"unscreened_plasma_energy_of_free_electrons_eV": 4.57, "least_unscreened_plasma_energy_over_polarisations_eV": 4.21, "polarisation_of_plasmon_and_onset": "across c", "lowest_plasmon_eV": 4.67, "interband_onset_eV": null, "width_of_clear_window_above_plasmon_eV": 0.0, "reflectance_percent": {"450 nm": 56, "550 nm": 57, "633 nm": 58, "650 nm": 59}, "permittivity_at_633_nm": {"ε1": -6.5, "ε2": 8.0}, "interband_ε2": {"0.5 eV": 65, "0.75 eV": 17, "1 eV": 14, "1.25 eV": 13, "1.5 eV": 9.7, "2 eV": 7.8, "3 eV": 3.9, "5 eV": 2.7}, "plasmonic_quality_−ε1/ε2_at_633_nm": 0.81, "colour_CIELAB": {"L*": 81, "a*": -1, "b*": 1, "C*": 2}, "sunlight_absorbed_by_an_opaque_piece_percent": 33, "daylight_through_a_10_nm_film_percent": 47, "width_of_hyperbolic_range_eV": 0.0, "absorption_of_a_small_sphere_in_water_um2_per_um3": {"400 to 700 nm": 41, "700 to 1350 nm": 9.9}, "mean_interband_ε2_from_800_to_2500_nm": 18}, "ground_state": {"method": "r²SCAN+rVV10", "program": "dft", "energy_above_hull_meV_per_atom": 48, "magnetic_order": "none"}, "notes_on_the_results": {"notes": ["The free electrons' plasma energy is 4.57 eV (4.7 across c and 4.2 along c). The plasmon is given for light polarised across c, where the crystal conducts best. With the transitions between bands, the lowest plasmon lies at 4.67 eV, where that polarisation's ε₁ rises through zero and ε₂, with the free electrons' part, is 1.8. By axis, the lowest plasmons are: 4.67 eV across c and 4.89 eV (a zero at 1.85 eV is too damped) along c.", "Up to 8 eV, the mean ε₂ of the transitions between bands has a local peak of 3.4 at 5.6 eV. For light polarised across c, the ε₂ of the transitions between bands is already over 1 at 0.3 eV, the lowest energy that is looked at, so no onset is given. It is over 1 at the plasmon, so no clear window, in which it would stay under 1, opens there.", "At 633 nm, by axis, ε is −9.9 + 8.6i across c and 0.36 + 6.8i along c. Depending on the polarisation, it reflects 70% across c and 35% along c, a contrast of 35 points.", "Between 0.5 and 5 eV, a small sphere of it in water absorbs with its most prominent peak at 4.01 eV, where its cross-section for each volume is 127 μm² per μm³ and ε is −2.6 + 2.1i for the polarisation that absorbs most. The sphere's plasmon needs ε₁ near −3.5 and a small ε₂.", "From 3.46 eV to 4.59 eV, ε₁ is negative for one polarisation and positive for another, and that is the widest of several such stretches. But to count as hyperbolic it has to be larger in size than ε₂ in both, and no such range is 0.05 eV wide. Within that stretch it comes nearest at 3.84 eV, where ε is −2.7 + 3.5i across c and 1.9 + 3.1i along c."]}, "run_times": {"this_property": ["r²SCAN+rVV10 single point with independent-particle optics (4 atoms, 578 k-points, 46 empty bands): 30 min on 4 vCPUs (AMD EPYC)."]}}